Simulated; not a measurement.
{"formula": "CaSn3Cl8", "space_group": "R-3m", "property": "spin–orbit splittings at the band edges", "method": {"name": "r²SCAN with spin–orbit coupling", "program": "dft", "known_error": "In our tests on 11 semiconductors with no atom heavier than tellurium, r²SCAN's split-off energies were typically 5% under the measured ones (in Carrier and Wei, arXiv:cond-mat/0403409), while its gaps are usually too narrow, and its spin splittings have had only one test against measurement (Sakano et al., arXiv:1205.3005)."}, "notes": ["The bands, and so the gap, were made self-consistent with spin–orbit coupling, with no atom moved.", "The crystal has an inversion, which with time reversal keeps every level twofold, so no band's spins are split.", "Coordinates of k are in the reciprocal axes of the conventional cell.", "The remaining notes are on the crystal's structure and ground state.", "The gap of a halide in r²SCAN+rVV10 is typically 25 to 35% too narrow, by our tests."], "values": {"r²SCAN_gap_without_the_coupling_eV": 2.81, "r²SCAN_gap_with_the_coupling_eV": 2.76, "valence_top_at": "zone-boundary point k = (0, 0.5, 1)", "conduction_bottom_at": "Γ", "valence_spin_splitting_meV": 0, "valence_spin_splitting_coefficient_α_eV_Å": 0, "conduction_spin_splitting_meV": 0, "conduction_spin_splitting_coefficient_α_eV_Å": 0}, "structure": {"cell": {"a": 8.541, "c": 16.28}, "sites": [["Ca", "3a", 0, 0, 0], ["Sn", "9e", 0.5, 0, 0], ["Cl", "6c", 0, 0, 0.2461], ["Cl", "18h", 0.1612, 0.8388, 0.0851]], "relaxed_in": "r²SCAN+rVV10", "starting_structure": "a calculated one from the Alexandria database"}, "ground_state": {"method": "r²SCAN+rVV10", "program": "dft", "energy_above_hull_meV_per_atom": 73, "magnetic_order": "none"}, "notes_on_the_results": {"notes": ["Without the coupling, neither edge is a threefold level that lies clear of the other bands, so no split-off energy is given."]}, "run_times": {"this_property": ["r²SCAN single point, 2 runs (12 atoms): 12 s (32 k-points) and 18 s (5×5×5 k-mesh) on 4 vCPUs (Intel Xeon).", "r²SCAN single point with band energies, 2 runs (12 atoms, 32 k-points): 15 s (bands at 42 k-points) and 21 s (bands at 29 k-points) on 4 vCPUs (Intel Xeon).", "r²SCAN+SOC single point with band energies (12 atoms, 32 k-points, with a search for the band edges over many further k-points): 8 s on 16 vCPUs (Intel Xeon).", "Together these used 6.5 vCPU-minutes."]}}